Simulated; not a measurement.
{"formula": "BaZnGa2", "space_group": "R-3m", "property": "optical response and colour of a metal", "method": {"name": "r²SCAN", "program": "dft", "known_error": "In our tests on 21 metals, its reflectance near 633 nm missed the measured one by 4 percentage points in the median, but by 19 to 28 in copper, TiN and AuAl₂, and in an earlier test by 38 in VN."}, "notes": ["The spectrum is that of independent particles, without local fields or spin–orbit coupling. The free electrons' damping isn't calculated, but taken as 0.1 eV. The transitions between bands are smeared by 0.1 eV, and their lifetimes, which would smooth peaks and dips, are left out.", "A reflectance is a flat surface's at normal incidence, and the colour is that of its mirror reflection in daylight. They and ε are means over polarisations. The film is free-standing and has that mean ε, and the sunlight is AM1.5G. The sphere is far smaller than the wavelength, and a value for a range is a mean over photon energy. The dip is the lowest clear local minimum from 390 to 750 nm, and its place is only rough.", "The lowest plasmon is taken as the first energy at which ε₁ rises through zero with an ε₂ under 2, or under 5 if that zero is sharp. The strongest peak of energy loss can lie far higher. Over 8 eV ε₁ often grazes zero, so the plasmon can be many eV wide, and another zero could have counted. Its energy hasn't been tested against measurement."], "structure": {"cell": {"a": 4.335, "c": 18.562}, "sites": [["Ba", "3a", 0, 0, 0], ["Zn", "3b", 0, 0, 0.5], ["Ga", "6c", 0, 0, 0.2078]], "relaxed_in": "r²SCAN", "starting_structure": "a calculated one from the Alexandria database"}, "values": {"unscreened_plasma_energy_of_free_electrons_eV": 4.33, "least_unscreened_plasma_energy_over_polarisations_eV": 3.13, "polarisation_of_plasmon_and_onset": "across c", "lowest_plasmon_eV": 10.59, "interband_onset_eV": null, "reflectance_percent": {"450 nm": 48, "550 nm": 50, "633 nm": 48, "650 nm": 49}, "permittivity_at_633_nm": {"ε1": -0.35, "ε2": 13}, "dip_in_reflectance": {"wavelength_nm": 470, "reflectance_percent": 45}, "interband_ε2": {"0.5 eV": 37, "0.75 eV": 27, "1 eV": 23, "1.25 eV": 25, "1.5 eV": 21, "2 eV": 13, "3 eV": 15, "5 eV": 5.0}, "plasmonic_quality_−ε1/ε2_at_633_nm": 0.03, "colour_CIELAB": {"L*": 76, "a*": -1, "b*": 1, "C*": 1}, "sunlight_absorbed_by_an_opaque_piece_percent": 46, "daylight_through_a_10_nm_film_percent": 30, "width_of_hyperbolic_range_eV": 0.15, "absorption_of_a_small_sphere_in_water_um2_per_um3": {"400 to 700 nm": 13, "700 to 1350 nm": 6.8}, "mean_interband_ε2_from_800_to_2500_nm": 25}, "ground_state": {"method": "r²SCAN", "program": "dft", "energy_above_hull_meV_per_atom": 96, "magnetic_order": "none"}, "notes_on_the_results": {"notes": ["The free electrons' plasma energy is 4.33 eV (4.8 across c and 3.1 along c). The plasmon is given for light polarised across c, where the crystal conducts best. That polarisation's ε₁ first rises through zero at 2.64 eV, but with an ε₂ of 16 that is too damped to count as a plasmon. The lowest zero that is sharp, or has little loss, is the plasmon at 10.59 eV.", "Up to 8 eV, the mean ε₂ of the transitions between bands has a local peak of 18 at 2.8 eV. For light polarised across c, the ε₂ of the transitions between bands is already over 1 at 0.3 eV, the lowest energy that is looked at, so no onset is given. A clear window, in which it stays under 1 just above the plasmon, is looked for only where the plasmon lies under 5 eV.", "At 633 nm, by axis, ε is −5.2 + 17i across c and 9.3 + 4.0i along c. Depending on the polarisation, it reflects 58% across c and 28% along c, a contrast of 30 points.", "Between 0.5 and 5 eV, a small sphere of it in water absorbs with its most prominent peak at 2.56 eV, where its cross-section for each volume is 16 μm² per μm³ and ε is −1.9 + 15i for the polarisation that absorbs most. By 5 eV that cross-section has risen further, to 114. The sphere's plasmon needs ε₁ near −3.5 and a small ε₂.", "From 3.40 eV to 3.55 eV the crystal is hyperbolic: ε₁ is negative for one polarisation and positive for another, and in both larger in size than ε₂. The loss matters least at 3.45 eV, where ε is −9.0 + 8.7i across c and 9.7 + 9.4i along c. Its lower end is set by the positive ε₁, and just beyond it ε is 9.0 + 9.0i along c. Its upper end is set by the positive ε₁, and just beyond it ε is 11 + 11i along c."]}, "run_times": {"this_property": ["r²SCAN single point with independent-particle optics (4 atoms, 700 k-points, 175-point k-mesh for the optics, 59 bands, k·p interpolation between the k-points): 33 s on 4 vCPUs (AMD EPYC)."]}}